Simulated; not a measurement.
{"formula": "Zn2In2O5", "space_group": "P6_3/mmc", "property": "refractive index and optical absorption", "method": {"name": "r²SCAN by independent particles, moved to HSE06's gap, without excitons, local fields, phonons or spin–orbit coupling", "program": "dft", "known_error": "In our tests on 54 crystals with direct gaps over 1.2 eV, it missed the refractive index measured below the gap by 3% on average, while Abbe numbers were about a quarter too high, and absorption near the edge was often only half the measured."}, "notes": ["The onsets share the error of HSE06's gap. In our tests on 31 oxides and halides of Zn, Cd, Ga, In, Ge, Sn or Sb, HSE06's gap was nearly always narrower than the measured one, by 0.55 eV on average.", "The remaining notes are on the crystal's structure and ground state.", "The gap of an oxide of Zn, Cd, In or tetravalent Sn in r²SCAN is often half the real one."], "structure": {"cell": {"a": 3.43, "c": 22.791}, "sites": [["Zn", "4f", "1/3", "2/3", 0.6307], ["In", "2a", 0, 0, 0], ["In", "2c", "1/3", "2/3", 0.25], ["O", "2d", "1/3", "2/3", 0.75], ["O", "4f", "1/3", "2/3", 0.1544], ["O", "4f", "1/3", "2/3", 0.5449]], "relaxed_in": "r²SCAN", "starting_structure": "a calculated one from the Materials Project"}, "values": {"refractive_index_at_long_wavelengths": 1.98, "electronic_permittivity": 3.94, "refractive_index_at_589_nm": 2.09, "refractive_index_at_589_nm_by_polarisation": {"across c": 2.1, "along c": 2.06}, "birefringence_at_long_wavelengths": 0.034, "birefringence_at_589_nm": 0.035, "abbe_number": null, "onset_of_direct_absorption_at_1_per_μm_eV": 2.53, "onset_above_band_gap_eV": 0.09, "onset_of_direct_absorption_at_10_per_μm_eV": 3.41, "direct_absorption_at_589_nm_per_μm": 0, "efficiency_of_an_ideal_solar_cell_0.5_μm_thick_by_direct_absorption_percent": 11.4}, "measured": ["Measured on Zn2In2O5 (phase not stated): refractive index 2.4 (film, approximate value)."], "ground_state": {"method": "r²SCAN", "program": "dft", "energy_above_hull_meV_per_atom": 97, "magnetic_order": "none"}, "notes_on_the_results": {"notes": ["Every transition is moved up by 1.15 eV, which makes the least direct gap 2.44 eV, as in HSE06. That is also its band gap.", "The transition across r²SCAN's least direct gap, at Γ, is forbidden or nearly so: its Kane energy 2|p|²/m is under 0.01 eV. The first transition at that point whose mean Kane energy is 1 eV or more lies 0.07 eV higher.", "Some polarisation reaches 1 per μm at 2.52 eV, and at 2.70 eV all of them do, a spread of 0.18 eV. By axis, it is first reached at 2.52 eV across c and 2.70 eV along c.", "The mean index rises by 0.1773 from 656 to 486 nm, for an Abbe number of 6.1, which doesn't count, since the crystal absorbs at or near those wavelengths.", "Sunlight (AM1.5G) offers 7.0 mA/cm² above the band gap of 2.44 eV, of which a film 500 nm thick on a mirror, with no reflection at its front, absorbs 5.8. With only the radiative loss of a perfect absorber with that gap, a film's efficiency would be 11.4%.", "The remaining notes are on the crystal's structure and ground state.", "The crystal's relaxation began in space group P6_3mc with 18 atoms in the primitive cell, and ended within 0.03 Å of the higher symmetry of space group P6_3/mmc."]}, "run_times": {"this_property": ["HSE06 single point with band energies (18 atoms, 128 k-points, bands at 2 k-points): 43 s on 16 vCPUs (AMD EPYC).", "r²SCAN single point with independent-particle optics, 2 runs (18 atoms, 128 k-points): 19 s (1 k-point for the optics, 24 empty bands) and 7.2 min (52 empty bands) on 4 vCPUs (AMD EPYC).", "Together these used 42 vCPU-minutes."]}}